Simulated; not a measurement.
{"formula": "BiBr3", "space_group": "C2/m", "property": "band gap under pressure", "method": {"name": "r²SCAN+rVV10, from cells of slightly less and more volume with the shape and atoms relaxed, at 0 K", "program": "dft", "known_error": "In our tests of r²SCAN on nine mostly stiff crystals without moments, the gap's dE/d ln V was on average 1.0 eV from the measured one and its dE/dP 7 meV per GPa, though a soft crystal's error per GPa can be many times that."}, "notes": ["Its molecules, chains or layers are only weakly bound to one another, so the modulus, and any slope per GPa, is rough.", "The slopes leave out spin–orbit coupling, which can change them.", "The remaining notes are on the crystal's structure and ground state.", "Without spin–orbit coupling, the gap in r²SCAN+rVV10 of a compound of Pb, Bi or Po can be far wider than the real one, as it is in PbTe and Bi₂Te₃.", "With spin–orbit coupling a gap in r²SCAN+rVV10 is usually too narrow, so it needn't be nearer the real one than the gap without."], "values": {"gap_slope_with_pressure_meV_per_GPa": -115, "gap_slope_with_log_volume_eV": 1.36, "least_direct_gap_slope_with_log_volume_eV": 1.36, "hydrostatic_bulk_modulus_GPa": 11.8}, "structure": {"cell": {"a": 7.133, "b": 12.35, "c": 6.825, "beta": 110.19}, "sites": [["Bi", "4g", 0, 0.1664, 0], ["Br", "4i", 0.2428, 0, 0.2622], ["Br", "8j", 0.2463, 0.1697, 0.7439]], "relaxed_in": "r²SCAN+rVV10", "starting_structure": "a calculated one from the Materials Project"}, "ground_state": {"method": "r²SCAN+rVV10", "program": "dft", "energy_above_hull_meV_per_atom": 0, "band_gap_eV": 3.03, "band_gap_with_spin_orbit_eV": 2.13, "magnetic_order": "none"}, "notes_on_the_results": {"notes": ["With 2% less and more volume (steps of 0.02 in ln V), and the shape and atoms relaxed, the pressure changes by +0.26 and −0.22 GPa, which is a bulk modulus of 11.8 GPa. Each 1% of volume changes a by 0.28%, b by 0.27% and c by 0.41%, and the angles too.", "The r²SCAN+rVV10 gap changes by −28 meV when squeezed and by +27 meV when stretched, so dE/d ln V is 1.36 eV and dE/dP is −115.0 meV per GPa.", "The gap stays direct, so the least direct gap has nearly the same slope."]}, "run_times": {"this_property": ["r²SCAN+rVV10 relaxation in a fixed cell, 7 runs (8 atoms, 135 k-points): from 8 s (1 step) to 20 s (4 steps) on 16 vCPUs (AMD EPYC), summing to 93 s.", "r²SCAN+rVV10 single point with band energies, 3 runs (8 atoms, 36 k-points, bands at 44 k-points): 11 to 15 s each on 4 vCPUs (AMD EPYC), summing to 39 s.", "Together these used 27 vCPU-minutes."]}}